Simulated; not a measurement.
{"formula": "Ni9AlB8", "space_group": "Cmcm", "property": "surface energy and work function", "of": {"face": "(1 1 1)", "terminations": ["Ni, with B at 0.31 Å beneath it as cut", "B, with 3 B at 0.15 Å beneath it as cut"]}, "method": {"name": "r²SCAN on a slab", "program": "dft", "known_error": "In our r²SCAN tests, work functions were 0.2 eV too low on average and up to 0.7 (37 faces of 16 crystals), and five elements' mean surface energies within 21% of measurement; compounds' are untested."}, "notes": ["The slab has no spin, so any moment that Ni would take up at the face is left out.", "The surface stress is rough: in our test on one face of a metal, it went from 0.8 to 1.9 N/m with the mesh and the thickness.", "The slab's two sides differ, so its energy and stress are their means, and any pair of numbers is in the order of the terminations.", "The slab is bare and stoichiometric. A learned potential (PET-OMat) chose its cut and starting positions, from which r²SCAN relaxed it, with its middle held. A reconstruction may have been missed, and no other thickness was tried."], "values": {"mean_surface_energy_J_per_m2": 2.22, "work_function_eV": [5.05, 5.27], "mean_tensile_surface_stress_averaged_over_directions_N_per_m": 4.5, "outer_atoms_move_out_from_slab_middle_A": [{"Ni": -0.18}, {"B": -0.15}]}, "structure": {"cell": {"a": 7.082, "b": 8.021, "c": 10.686}, "sites": [["Ni", "4a", 0, 0, 0], ["Ni", "8f", 0, 0.2902, 0.0802], ["Ni", "8g", 0.2222, 0.8284, 0.25], ["Ni", "16h", 0.1916, 0.4302, 0.6148], ["Al", "4c", 0, 0.0887, 0.25], ["B", "4c", 0, 0.4309, 0.25], ["B", "4c", 0, 0.647, 0.25], ["B", "8f", 0, 0.2192, 0.6199], ["B", "16h", 0.2123, 0.1701, 0.5514]], "relaxed_in": "r²SCAN", "starting_structure": "a calculated one from the Materials Project", "slab": {"atoms": 108, "thickness_A": 14.3, "surface_cell": {"a": 5.35, "b": 11.95, "gamma": 86.8}}}, "ground_state": {"method": "r²SCAN", "program": "dft", "energy_above_hull_meV_per_atom": 21, "magnetic_order": "none"}, "notes_on_the_results": {"notes": ["The cut breaks 39.2 Ni–B (2.08 to 2.27 Å), 20.4 Ni–Ni (2.48 to 2.73 Å), 9.4 B–B (1.72 to 1.77 Å) and 7.8 Ni–Al (2.61 to 2.76 Å) bonds per nm², besides 3.1 Al–B (2.83 Å) contacts, for the two new faces together.", "Another cut of this face gives 2.25 J/m², as the mean of its two sides."]}, "run_times": {"this_property": ["The learned potential PET-OMat, first guess at the structure, which DFT may not use (36 atoms): 8 s on 4 vCPUs (Intel Xeon).", "The learned potential PET-OMat, screening and relaxations of candidate slabs, 5 runs: from 73 s (at most 112 atoms, 1 face) to 3.5 min (at most 112 atoms, 7 faces) on 16 vCPUs (AMD EPYC), summing to 11 min.", "r²SCAN relaxation in a fixed cell, 5 runs (cell with vacuum): from 67 s (36 atoms, 49 k-points, 6 steps) to 12 min (108 atoms, 28 k-points, 7 steps) on 16 vCPUs (Intel Xeon), summing to 26 min.", "r²SCAN single point, 9 runs: from 77 s (36 atoms, 847 k-points) to 12 min (108 atoms, 55 k-points, cell with vacuum) on 16 vCPUs (Intel Xeon), summing to 41 min.", "Together these used 21 vCPU-hours.", "These runs were for 5 cuts of its faces together."]}}